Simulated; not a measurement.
{"formula": "Sc3MgFe", "space_group": "Pmma", "property": "magnetic ground state among collinear orders", "method": {"name": "r²SCAN", "program": "dft", "known_error": "On metals of V to Ni other than oxides and halides in our tests, it told rightly whether a magnet has a net moment or is an antiferromagnet in 82 of 96, made strong magnets' net moments 14% too large on average, and gave moments to 13 of 22 that have no magnetic order. Its competing phases and elements may have used any of our builds. Put on one zero, their energies agreed within 0.13 meV per atom in nine of ten, but about one magnetic run in fifty ended in another state."}, "notes": ["The moments are spins alone, and a site's is that within a sphere whose radius is about 0.4 of its atom's shortest bond.", "A label such as Sc2 counts that element's sites, in the structure's order.", "r²SCAN puts the magnetic metals Cr, Fe and Co too low in energy beside many of their compounds, so one that has been made can seem unstable, most of all where that element is among its competing phases.", "Plain r²SCAN's moments in the antiferromagnetic metals that we tested were about right where the measured ones are large, but 1 to 2 μB too high where those are about 2 μB or less. Plain r²SCAN also gives moments, small or large, to many metals that have no magnetic order."], "caution": "Some of these results are doubtful; see the notes after them.", "values": {"magnetic_order": "antiferromagnetic", "kind_of_order_is_decided_in_this_method": true, "net_moment_μB_per_formula_unit": 0.0, "site_moments_μB": {"Sc2": [0.3, -0.3], "Fe": [2.12, -2.12]}, "list_of_orders": [{"order": "the ground state's order (spins opposed in none of the Fe–Fe pairs at 3.13 Å, all at 4.46 Å and none at 7.63 Å)", "energy_meV_per_magnetic_atom": -53}, {"order": "spins opposed in none of the Fe–Fe pairs at 3.13 Å, all at 4.46 Å and all at 7.63 Å", "energy_meV_per_magnetic_atom": -41}, {"order": "spins opposed in none of the Fe–Fe pairs at 3.13 Å, half at 4.46 Å and all at 7.63 Å", "energy_meV_per_magnetic_atom": -27}, {"order": "spins opposed in none of the Fe–Fe pairs at 3.13 Å, half at 4.46 Å and none at 7.63 Å", "energy_meV_per_magnetic_atom": -27}, {"order": "parallel spins", "energy_meV_per_magnetic_atom": 0}, {"order": "spins opposed in all of the Fe–Fe pairs at 3.13 Å, all at 4.46 Å and none at 7.63 Å (1.6 μB on Fe)", "energy_meV_per_magnetic_atom": 48}]}, "structure": {"cell": {"a": 8.961, "b": 3.136, "c": 7.582}, "sites": [["Sc", "2e", 0.25, 0, 0.0569], ["Sc", "4i", 0.045, 0, 0.714], ["Mg", "2f", 0.25, 0.5, 0.4209], ["Fe", "2b", 0, 0.5, 0]], "relaxed_in": "r²SCAN", "starting_structure": "a calculated one from the Alexandria database"}, "ground_state": {"method": "r²SCAN", "program": "dft", "energy_above_hull_meV_per_atom": 114}, "notes_on_the_results": {"notes": ["By their coarse meshes of k-points, the list's energies can be several meV off.", "Spins are parallel out to 3.14 Å, and opposed in all of the Fe–Fe pairs at 4.48 Å and in all at 5.47 Å. The spins form alternating (100) layers, 4.5 Å apart.", "This is the lowest state found from 20 collinear starts. The list's distances and energies, per Fe, are from rougher runs with fewer k-points, on the structure relaxed from parallel spins. With the two compared states relaxed and with the full k-points, this state lies 55 meV per Fe below parallel spins. The list leaves out further states, from −5.3 up."]}}